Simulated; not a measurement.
{"formula": "P3N5", "space_group": "C2/c", "property": "electronic permittivity and Born charges", "method": {"name": "HSE06 perturbation theory, with the ions held, on the structure from r²SCAN", "program": "dft", "known_error": "In our tests of HSE06 on 19 crystals without moments, the electronic permittivity was typically 2% from the measured one, and at worst 35% too low."}, "notes": ["The indices and the reflectance, at normal incidence, hold well below the gap and above the vibrations, and the polarisability is by Clausius and Mossotti's relation. A single permittivity is a mean over directions, and the single index and the reflectance follow from the mean electronic permittivity. The principal indices are listed lowest first, and the birefringence is their spread.", "Tensors have x along a and y in the plane of a and b, and a Born tensor is that of the atom at its site's listed position, with a row for each direction of the field. An element's sites are numbered in the structure's order.", "The structure's stability wasn't tested in HSE06.", "The remaining notes are on the crystal's structure and ground state.", "A measured crystal that otherwise matches it is reported with a distortion to a lower symmetry, which the calculated one lacks.", "The gap in r²SCAN is typically 20 to 30% too narrow, by our tests."], "values": {"electronic_permittivity": 3.66, "refractive_index": 1.91, "principal_refractive_indices": [1.857, 1.907, 1.974], "birefringence": 0.117, "reflectance_below_the_gap": 0.098, "electronic_polarisability_Å3_per_formula_unit": 11.1, "electronic_permittivity_tensor": [[3.79, 0, -0.19], [0, 3.64, 0], [-0.19, 0, 3.56]], "born_charges_e": [{"site": "P1", "mean": 4.31, "tensor": [[4.41, 0, 0.11], [0, 3.89, 0], [-0.9, 0, 4.61]]}, {"site": "P2", "mean": 4.26, "tensor": [[4.62, 0.43, -0.73], [0.74, 4.48, 0.78], [-0.29, 0.71, 3.67]]}, {"site": "N1", "mean": -2.7, "tensor": [[-2.59, -1.77, -0.47], [-1.82, -3.86, -1.04], [-0.57, -1.08, -1.65]]}, {"site": "N2", "mean": -2.54, "tensor": [[-2.71, 0.96, 1.03], [1.0, -2.42, -1.08], [1.11, -1.08, -2.49]]}, {"site": "N3", "mean": -2.52, "tensor": [[-2.81, 0.22, -0.11], [0.15, -2.08, 0.88], [-0.09, 0.95, -2.66]]}]}, "structure": {"cell": {"a": 8.132, "b": 5.863, "c": 9.182, "beta": 115.73}, "sites": [["P", "4e", 0, 0.4825, 0.25], ["P", "8f", 0.134, 0.204, 0.0551], ["N", "4a", 0, 0, 0], ["N", "8f", 0.1315, 0.3612, 0.1914], ["N", "8f", 0.1448, 0.3554, 0.9001]], "relaxed_in": "r²SCAN", "starting_structure": "a calculated one from the Materials Project"}, "ground_state": {"method": "r²SCAN", "program": "dft", "energy_above_hull_meV_per_atom": 0, "magnetic_order": "none"}, "run_times": {"this_property": ["HSE06 single point (16 atoms, 15 k-points): 8 s on 16 vCPUs (AMD EPYC).", "HSE06 DFPT permittivity and Born charges with their ground state (16 atoms, 15 k-points): 4.4 min on 16 vCPUs (AMD EPYC).", "HSE06 DFPT permittivity and Born charges with their ground state (16 atoms, 50 k-points, 72-point k-mesh for the field's response in a reduced basis, 400-point k-mesh for the sum of the electric susceptibility, 18-point k-mesh for the exact exchange in that response): 21 min on 32 vCPUs (AMD EPYC).", "Together these used 13 vCPU-hours."]}}